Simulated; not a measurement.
{"molecule": "GeMe2Br2", "what": "The cross section and rate for the ionisation of dibromodimethylgermane by electrons, with its polarisability, in the gas", "formula": "C2H6Br2Ge", "ligands": {"Me": "methyl"}, "about": "Each species is calculated as one molecule in vacuum, in its lowest form found. Molecules are chosen to fill series, and some have never been made.", "series": ["The ions of MMe2Br2, in the gas", "The ions of GeBr2X2, in the gas", "The ions of GeMe2X2, in the gas", "The ions of GeMeₙBr2, in the gas", "The ions of GeMe₄₋ₙBrₙ, in the gas", "The ions of GeMe2Brₙ, in the gas"], "method": {"structure": "The lowest form found of the neutral, a singlet, from starts that the learned potential OrbMol-v2 proposed. It was relaxed in ωB97X-D3(BJ), in PySCF.", "cross_section": "The binary-encounter-Bethe (BEB) model of Kim and Rudd (Phys. Rev. A 50, 3954), a formula with no fitted constant, on the binding and kinetic energies of Hartree–Fock orbitals from PySCF 2.15.1. Those are in def2-TZVP. The level with the largest share (94%) of the orbital that ωB97X-D3(BJ)'s ion lacks is moved to ωB97M-V's vertical ionisation energy, as is any that lies above that, and the others keep Hartree–Fock's energies, which are often too deep. The rates depend strongly on those levels, so they're rougher than the peak. It's the total over all the ions that a collision gives, but leaves out excitation followed by autoionisation. Orbitals of like energies are listed together. Atoms beyond Ne have that basis uncontracted, and SBKJC core potentials, after Huo and Kim (Chem. Phys. Lett. 319, 576). Ionisation from those cores is left out.", "on_G₀W₀'s_levels": "The same sum, on ωB97X-D3(BJ)'s orbitals in that basis, with their binding energies from PySCF's G₀W₀ (density-fitted, by analytic continuation), and with no level moved. Each estimates a band of the photoelectron spectrum, without spin–orbit coupling, though beyond about 20 eV a real band often breaks up into satellites. Levels that DFT puts deeper than 40 eV only keep DFT's energies, and are marked so. A level's make-up is Löwdin's, in the free atoms' orbitals.", "dipole_and_polarisability": "ωB97M-V without its VV10 term, in PySCF, with all electrons in x2c-TZVPPall and diffuse functions. The polarisability is the electronic part alone, from the dipole in small static fields."}, "checks_against_measurements": ["On 13 measured peak cross sections of main-group molecules (etchants, CO2 and halides of Si, Ga, Ge and Sn), BEB on Hartree–Fock's levels is off by a mean of 1.54 Å² (20.6%), and it misses the limits that were set beforehand (20% in values, 50% in their differences, and 85% of those with the right sign). Its mean signed error is -9.8%, and its largest is 3.71 Å². Its differences between related molecules are 38% off, and 10 of the 11 that are clearly not zero have the right sign. On those 13, BEB on G₀W₀'s levels is off by 22.7%, and misses the limits too. On 7 more (alcohols, oxides of nitrogen and C2H2), which are too few to judge, the two are off by 12.5% and 20.6%, or 16.1% and 19.5% with a rough value for SiMe4.", "The rates, and the cross sections away from the peak, aren't checked.", "On 240 measured photoelectron bands up to 20 eV, of 50 small closed-shell molecules with no metal (matched in order), G₀W₀ is off by a mean of 0.24 eV (1.6%) and at most 1.0 eV, which passes the limit of 3% that was set beforehand. On 58 measured first bands of closed shells, many with heavy atoms, G₀W₀ is off by a mean of 0.15 eV (1.3%) and at most 0.5 eV, which passes the limit of 3% that was set beforehand. Radicals' aren't checked.", "On 16 measured polarisabilities (of hydrides, halides, three metallocenes and OsO4), ωB97M-V is off by a mean of 0.31 Å³ (3.6%), which passes the limit of 6% that was set beforehand, as do its trends. It had no case like this one, so this counts as unchecked."], "vertical_ionisation_energy_eV": {"ωB97M-V": 10.18, "PBE0-D3(BJ)": 9.76, "r²SCAN-D4": 9.54, "B2GP-PLYP-D3(BJ)": 10.0, "CCSD(T)": 10.22}, "Hartree–Fock_orbitals_[binding_eV,kinetic_eV,electrons]": [[10.9, 18.8, 2], [10.9, 22.0, 2, "moved to the ionisation energy"], [11.3, 18.8, 4], [12.8, 19.1, 4], [13.1, 22.6, 2], [15.8, 25.8, 4], [16.2, 24.3, 4], [18.4, 17.4, 2], [26.0, 33.2, 2], [26.5, 28.9, 2], [27.6, 13.3, 2], [28.5, 13.3, 2], [305.9, 435.9, 4]], "BEB_cross_section_Å²": {"12 eV": 0.608, "15 eV": 2.8, "20 eV": 6.86, "30 eV": 12.2, "50 eV": 16.1, "70 eV": 16.6, "100 eV": 15.7, "200 eV": 11.9, "500 eV": 6.73, "1000 eV": 4.02}, "its_peak": {"eV": 66, "Å²": 16.6}, "BEB_rate_coefficient_for_Maxwellian_electrons_m³_per_s": {"kT = 2 eV": {"value": 4.1e-16, "with_the_methods'_highest_and_lowest_ionisation_energies": [4e-16, 4.7e-16]}, "kT = 3 eV": {"value": 3.6e-15, "with_the_methods'_highest_and_lowest_ionisation_energies": [3.6e-15, 3.9e-15]}, "kT = 5 eV": {"value": 2.4e-14, "with_the_methods'_highest_and_lowest_ionisation_energies": [2.4e-14, 2.5e-14]}, "kT = 10 eV": {"value": 1.2e-13, "with_the_methods'_highest_and_lowest_ionisation_energies": [1.2e-13, 1.3e-13]}}, "on_G₀W₀'s_levels": {"G₀W₀_levels_[binding_eV,kinetic_eV,electrons,make-up]": [[10.4, 19.1, 2, "99% Br 4p"], [10.4, 22.5, 2, "73% Br 4p, 22% C 2p"], [10.8, 19.0, 4, "94% Br 4p"], [12.2, 19.7, 4, "63% Br 4p"], [12.3, 23.3, 2, "47% C 2p, 21% Ge 4p"], [14.8, 26.1, 4, "58% C 2p, 36% H 1s"], [15.2, 24.2, 4, "55% C 2p, 32% H 1s"], [17.0, 18.1, 2, "30% Ge 4s, 28% C 2p"], [23.0, 34.1, 2, "52% C 2s, 37% H 1s"], [23.2, 29.6, 2, "44% C 2s, 30% H 1s"], [23.6, 13.6, 2, "89% Br 4s"], [24.6, 12.8, 2, "70% Br 4s"], [279.9, 435.5, 4, "99% C 1s", "DFT's"]], "BEB_cross_section_Å²": {"12 eV": 0.863, "15 eV": 3.45, "20 eV": 8.06, "30 eV": 13.9, "50 eV": 17.9, "70 eV": 18.3, "100 eV": 17.2, "200 eV": 12.9, "500 eV": 7.27, "1000 eV": 4.32}, "its_peak": {"eV": 64, "Å²": 18.3}, "BEB_rate_coefficient_for_Maxwellian_electrons_m³_per_s": {"kT = 2 eV": 5.2e-16, "kT = 3 eV": 4.4e-15, "kT = 5 eV": 2.8e-14, "kT = 10 eV": 1.4e-13}, "agreement": "Its first level, at 10.38 eV, is 1% above ωB97M-V's vertical ionisation energy without its spin–orbit shift. Its peak is 11% above that on Hartree–Fock's levels, and its rate at kT = 3 eV is 24% above theirs."}, "in_ωB97M-V": {"dipole_moment_D": 2.99, "mean_polarisability_Å³": 14.8}, "atoms_in_ωB97X-D3(BJ)_Å": "Ge 0.000 0.000 0.000; C 0.900 -0.063 -1.709; H 0.200 -0.395 -2.478; H 1.279 0.928 -1.961; H 1.732 -0.764 -1.655; C -1.529 1.172 0.150; H -1.223 2.200 -0.047; H -1.938 1.105 1.158; H -2.294 0.873 -0.569; Br 1.540 0.631 1.587; Br -0.683 -2.133 0.526", "run_times": ["ωB97X-D3(BJ) relaxations of a neutral species, with its vibrations, and its single points in four functionals and with spin–orbit coupling, and its ions at that structure, its Hartree–Fock orbitals and its dipole in small fields, in PySCF (11 atoms): 895 s on 8 vCPUs (AMD EPYC).", "ωB97X-D3(BJ) single points of a neutral and its cation, with the neutral's Hartree–Fock orbitals and G0W0 levels, in PySCF (11 atoms): 198 s on 4 vCPUs (Intel Xeon)."]}